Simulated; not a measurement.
{"formula": "Au5Sn2Sb2", "space_group": "C2/m", "property": "electric field gradients and quadrupole couplings", "method": {"name": "r²SCAN+rVV10", "program": "dft", "known_error": "These runs use's own PAW data, which differ from the ground state's."}, "notes": ["The gradients are for atoms at rest. Vzz is the tensor's principal value of largest size. A coupling is the size of eQVzz/h, for the isotope's tabulated quadrupole moment Q (Stone, IAEA, INDC(NDS)-0833, 2021). A site's number counts its element's sites in the structure's order.", "Spin–orbit coupling is left out, which can move the gradients at and beside Au, Sn and Sb. In our tests it moved some heavy elements' by next to nothing, and Bi's in Bi₂Se₃ by over half."], "caution": "Some of these results are doubtful; see the notes after them.", "structure": {"cell": {"a": 14.663, "b": 4.444, "c": 8.874, "beta": 132.75}, "sites": [["Au", "2a", 0, 0, 0], ["Au", "4i", 0.1354, 0, 0.5381], ["Au", "4i", 0.364, 0, 0.9653], ["Sn", "4i", 0.3715, 0, 0.6537], ["Sb", "4i", 0.1161, 0, 0.8282]], "relaxed_in": "r²SCAN+rVV10", "starting_structure": "a calculated one from the Alexandria database"}, "values": {"sites": {"Au1": {"Vzz_1e21_V_per_m2": 22.4, "asymmetry": 0.34, "Vzz_axis": "at 89° to its shortest bond (to Au)", "isotope": "197Au", "quadrupole_coupling_size_MHz": 296, "highest_NQR_line_MHz": 151}, "Au2": {"Vzz_1e21_V_per_m2": -9.68, "asymmetry": 0.12, "Vzz_axis": "at 64° to its shortest bond (to Sn)", "isotope": "197Au", "quadrupole_coupling_size_MHz": 128, "highest_NQR_line_MHz": 64.2}, "Au3": {"Vzz_1e21_V_per_m2": 9.95, "asymmetry": 0.25, "Vzz_axis": "towards a neighbouring Sb", "isotope": "197Au", "quadrupole_coupling_size_MHz": 132, "highest_NQR_line_MHz": 66.5}, "Sn": {"Vzz_1e21_V_per_m2": -12.7, "asymmetry": 0.8}, "Sb": {"Vzz_1e21_V_per_m2": 11.6, "asymmetry": 0.42, "isotope": "121Sb", "quadrupole_coupling_size_MHz": 152, "highest_NQR_line_MHz": 44.1}}}, "ground_state": {"method": "r²SCAN+rVV10", "program": "dft", "energy_above_hull_meV_per_atom": 116, "magnetic_order": "none"}, "notes_on_the_results": {"notes": ["By Löwdin's projections in the DFT code, Au1's d orbitals hold 9.73 electrons, and dxy + dx²−y² − (dxz + dyz)/2 − dz² is −0.03, with z along the axis of Vzz; Au2's d orbitals hold 9.65 electrons, and dxy + dx²−y² − (dxz + dyz)/2 − dz² is +0.03, with z along the axis of Vzz; Au3's d orbitals hold 9.64 electrons, and dxy + dx²−y² − (dxz + dyz)/2 − dz² is +0.01, with z along the axis of Vzz. These counts move charge from anions to cations, so they compare only between sites with like neighbours, and to about 0.03 electron. A positive imbalance makes Vzz more positive, but uneven p orbitals, which aren't counted, often outweigh it.", "The gradient at Au1, Au2 and Au3 is less sure than the known error says. Those of linear gold(I) were 11 to 38% too small, and those of square-planar gold(III) up to 1.9 mm/s off, most of all where the measured one is near zero.", "At Sn and Sb, a coarser mesh of k-points may change the gradient by up to a quarter, or by 0.04 × 10²¹ V/m² where it is small."]}, "run_times": {"this_property": ["r²SCAN+rVV10 single point with electric field gradients (9 atoms, 2,304 k-points): 89 s on 16 vCPUs (Intel Xeon).", "r²SCAN+rVV10 single point with electric field gradients on a coarser k-mesh as a check (9 atoms, 980 k-points): 1.7 min on 4 vCPUs (Intel Xeon).", "r²SCAN+rVV10 single point (9 atoms, 432 k-points): 20 s on 16 vCPUs (AMD EPYC).", "Together these used 36 vCPU-minutes."]}}